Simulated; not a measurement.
{"formula": "TaW7", "space_group": "P4/mmm", "property": "surface energy and work function", "of": {"face": "(0 0 1)", "termination": "half a plane of TaW, with 2 W at 1.61 Å beneath it as cut"}, "method": {"name": "r²SCAN on a slab", "program": "dft", "known_error": "In our r²SCAN tests, work functions were 0.2 eV too low on average and up to 0.7 (37 faces of 16 crystals), and five elements' mean surface energies within 21% of measurement; compounds' are untested."}, "notes": ["The surface stress is rough: in our test on one face of a metal, it went from 0.8 to 1.9 N/m with the mesh and the thickness.", "The cut leaves half of one plane on each side, and a face that ends in a whole plane can have very different values.", "The cut breaks 34.6 Ta–W (2.77 to 3.19 Å) and 34.6 W–W (2.77 to 3.22 Å) bonds per nm², for the two new faces together.", "The slab is bare and stoichiometric. A learned potential (PET-OMat) chose its cut and starting positions, from which r²SCAN relaxed it. A reconstruction may have been missed, and no other thickness was tried.", "The values leave out spin–orbit coupling."], "values": {"surface_energy_J_per_m2": 4.25, "work_function_eV": 3.73, "tensile_surface_stress_averaged_over_directions_N_per_m": 2.4, "outer_atoms_move_out_from_slab_middle_A": {"Ta": -0.13, "W": -0.24}}, "structure": {"cell": {"a": 4.498, "c": 6.374}, "sites": [["Ta", "1a", 0, 0, 0], ["W", "1b", 0, 0, 0.5], ["W", "1c", 0.5, 0.5, 0], ["W", "1d", 0.5, 0.5, 0.5], ["W", "4i", 0, 0.5, 0.2524]], "relaxed_in": "r²SCAN", "starting_structure": "a calculated one from the Open Quantum Materials Database", "slab": {"atoms": 32, "thickness_A": 12.7, "surface_cell": {"a": 4.5, "b": 9.0, "gamma": 90.0}}}, "ground_state": {"method": "r²SCAN", "program": "dft", "energy_above_hull_meV_per_atom": 2, "magnetic_order": "none"}, "notes_on_the_results": {"notes": ["Another cut of this face gives 4.34 J/m², as the mean of its two sides."]}, "run_times": {"this_property": ["The learned potential PET-OMat, first guess at the structure, which DFT may not use (8 atoms): 9 s on 4 vCPUs (AMD EPYC).", "The learned potential PET-OMat, screening and relaxations of candidate slabs, 4 runs (at most 112 atoms): from 16 s (1 face) to 87 s (13 faces) on 16 vCPUs, summing to 2.8 min.", "r²SCAN relaxation in a fixed cell (24 atoms, 54 k-points, cell with vacuum, 5 steps): 4 s on one H100 GPU.", "r²SCAN relaxation in a fixed cell, 5 runs (cell with vacuum): from 15 s (16 atoms, 81 k-points, 4 steps) to 2.1 min (48 atoms, 25 k-points, 6 steps) on 16 vCPUs (AMD EPYC), summing to 6.0 min.", "r²SCAN single point, 5 runs: from 23 s (8 atoms, 1,755 k-points) to 2.8 min (24 atoms, 117 k-points, cell with vacuum) on 4 vCPUs, summing to 5.7 min.", "r²SCAN single point, 6 runs: from 20 s (16 atoms, 1,001 k-points) to 1.7 min (48 atoms, 49 k-points, cell with vacuum) on 16 vCPUs (AMD EPYC), summing to 5.7 min.", "Together these used 4.3 vCPU-hours and 4 s of an H100.", "These runs were for 6 cuts of its faces together."]}}